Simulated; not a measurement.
{"formula": "Y2Ir5Ga4", "space_group": "Fmmm", "property": "Mössbauer parameters", "of": {"nucleus": "193Ir"}, "method": {"name": "r²SCAN", "program": "dft", "known_error": "These runs use's own PAW data, which differ from the ground state's."}, "notes": ["Spin–orbit coupling is left out, which can move the gradients at and beside Ir. In our tests it moved some heavy elements' by next to nothing, and Bi's in Bi₂Se₃ by over half."], "structure": {"cell": {"a": 5.614, "b": 9.458, "c": 14.898}, "sites": [["Y", "8i", 0, 0, 0.3803], ["Ir", "4a", 0, 0, 0], ["Ir", "8e", 0.25, 0.25, 0], ["Ir", "8f", 0.25, 0.25, 0.25], ["Ga", "16m", 0, 0.1562, 0.131]], "relaxed_in": "r²SCAN", "starting_structure": "a calculated one from the Alexandria database"}, "values": {"sites": {"Ir1": {"isomer_shift_mm_per_s": -0.08, "quadrupole_splitting_mm_per_s": -1.8, "Vzz_1e21_V_per_m2": -11.7, "asymmetry": 0.04, "Vzz_axis": "along b"}, "Ir2": {"isomer_shift_mm_per_s": -0.3, "quadrupole_splitting_mm_per_s": -4.1, "Vzz_1e21_V_per_m2": -25.0, "asymmetry": 0.64, "Vzz_axis": "towards a neighbouring Ir"}, "Ir3": {"isomer_shift_mm_per_s": 0.19, "quadrupole_splitting_mm_per_s": -5.37, "Vzz_1e21_V_per_m2": -33.7, "asymmetry": 0.44, "Vzz_axis": "along a"}}, "mean_isomer_shift_mm_per_s": -0.06}, "ground_state": {"method": "r²SCAN", "program": "dft", "energy_above_hull_meV_per_atom": 75, "magnetic_order": "none"}, "notes_on_the_results": {"notes": ["The parameters are for atoms at rest. Velocities are for the γ ray of 73 keV. The splitting has the sign of eQVzz, for the ground level's tabulated quadrupole moment Q of +751 mb (Stone, IAEA, INDC(NDS)-0833, 2021). A site's number counts its element's sites in the structure's order.", "By Löwdin's projections in the DFT code, Ir1's d orbitals hold 8.05 electrons, and dxy + dx²−y² − (dxz + dyz)/2 − dz² is +0.18, with z along the axis of Vzz; Ir2's d orbitals hold 8.10 electrons, and dxy + dx²−y² − (dxz + dyz)/2 − dz² is +0.16, with z along the axis of Vzz; Ir3's d orbitals hold 8.17 electrons, and dxy + dx²−y² − (dxz + dyz)/2 − dz² is +0.19, with z along the axis of Vzz. These counts move charge from anions to cations, so they compare only between sites with like neighbours, and to about 0.03 electron. A positive imbalance makes Vzz more positive, but uneven p orbitals, which aren't counted, often outweigh it.", "The isomer shift is against Ir metal, from the density at the nucleus by a straight line that is fitted to the measured shifts of 7 sites. So few sites make the known error itself unsure, and five of them are complex ions, which we calculated in salts of our own choice."]}, "run_times": {"this_property": ["r²SCAN single point with electric field gradients (11 atoms, 980 k-points): 89 s on 4 vCPUs (Intel Xeon).", "r²SCAN single point with electric field gradients on a coarser k-mesh as a check (11 atoms, 448 k-points): 58 s on 4 vCPUs (Intel Xeon).", "r²SCAN single point (11 atoms, 448 k-points): 90 s on 4 vCPUs (Intel Xeon).", "Together these used 16 vCPU-minutes."]}}